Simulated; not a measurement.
{"formula": "La3RhSi3", "space_group": "C2/m", "property": "orbital make-up of the electronic states", "method": {"name": "r²SCAN, with Löwdin's projections of the states", "program": "our DFT code", "known_error": "In our tests on 61 crystals, our DFT code and VASP agreed within 0.05 eV on a centre and 1 point on a share nine times in ten, but another choice of orbitals often changes a share by 10 to 60% of itself, and typically moves a centre by 0.1 eV, or by 0.3 for an early metal's d and 0.7 for a metal's p."}, "notes": ["Our DFT code projects the states on free atoms' orbitals, made orthogonal by Löwdin's method, and our own script averages over energy, so counts and shares are approximate.", "A shell's centre is the mean energy of the middle 80% of its filled states, over all its element's atoms, and its marks are the means around their 10% and 90% points. Its count includes its share of the bonds, so a formally empty shell has one too.", "Energies are from the Fermi level, and states are counted down to −12 eV, or −17 for La 5d and Si 3p. A shell may have gaps between its marks, so its centre is a mean and needn't be a level. Weight in a distant band can pull a mark far out, and the centre too.", "Densities of states are of both spins, and are converged to about 5%, except beside narrow peaks and in dips. Those at the Fermi level are averaged over about 0.1 eV, so beside a steep edge they take in its tail.", "The rest of the states lies in shells that aren't named, such as most elements' outer s, or in no orbital, as between the atoms. Most metals' empty p shells aren't projected on, so their neighbours' counts and shares take in part of that weight.", "The d shell of La is wide enough to take in part of the neighbours' states, so its weight in the filled states and at the Fermi level can be too high.", "The f shell of La is empty in the free atom, so its count is mixed in from other states, and its weight in the filled states and at the Fermi level depends much on the projection.", "The remaining notes are on the crystal's structure and ground state.", "r²SCAN can give a metal moments that are too large, or that the real one lacks, and can choose the wrong order."], "structure": {"cell": {"a": 11.589, "b": 4.357, "c": 14.115, "beta": 111.16}, "sites": [["La", "4i", 0.0198, 0, 0.382], ["La", "4i", 0.1062, 0, 0.9201], ["La", "4i", 0.2444, 0, 0.2249], ["Rh", "4i", 0.2624, 0, 0.5821], ["Si", "4i", 0.3415, 0, 0.4495], ["Si", "4i", 0.4032, 0, 0.9245], ["Si", "4i", 0.4414, 0, 0.7586]], "relaxed_in": "r²SCAN", "starting_structure": "a calculated one from the Open Quantum Materials Database"}, "values": {"filled_shells": {"La 5d": {"electrons_per_atom": 2.2, "centre_eV": -2.04, "lower_mark_eV": -6.6, "upper_mark_eV": -0.3}, "La 4f": {"electrons_per_atom": 0.1, "centre_eV": -1.65, "lower_mark_eV": -4.9, "upper_mark_eV": -0.2}, "Rh 4d": {"electrons_per_atom": 8.3, "centre_eV": -2.96, "lower_mark_eV": -4.7, "upper_mark_eV": -1.3}, "Si 3p": {"electrons_per_atom": 2.8, "centre_eV": -2.62, "lower_mark_eV": -5.5, "upper_mark_eV": -0.9}}, "states_at_the_fermi_level_per_eV_per_atom": 0.45, "mean_states_per_eV_per_atom_in_ranges_from_the_fermi_level": {"−1.5 to 0 eV": 0.61, "−0.3 to 0 eV": 0.58, "0 to 0.3 eV": 0.56, "0 to 1.5 eV": 0.69}, "shares_at_the_fermi_level_percent": {"La 5d": 52, "Si 3p": 20, "Rh 4d": 13, "La 4f": 7, "the rest": 8}, "states_at_the_fermi_level_per_eV_per_atom_of_its_element": {"La 5d": 0.55, "La 4f": 0.068, "Rh 4d": 0.41, "Si 3p": 0.21}}, "ground_state": {"method": "r²SCAN", "program": "our DFT code", "energy_above_hull_meV_per_atom": 47, "magnetic_order": "antiferromagnetic"}, "notes_on_the_results": {"notes": ["Within 1.5 eV of the Fermi level the density of states, per eV and atom and averaged over about 0.1 eV, is highest (0.92) at +1.40 eV. Within 1.5 eV of the Fermi level it is lowest (0.45) at the Fermi level."]}, "run_times": {"this_property": ["Our DFT code, r²SCAN single point with density of states (28 atoms, 96 k-points, 450-point k-mesh for the density of states, spin-polarised): 9.2 min on 16 vCPUs (AMD EPYC)."]}}